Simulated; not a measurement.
{"formula": "Ti8Cu3Ag", "space_group": "P4/mmm", "property": "optical response and colour of a metal", "method": {"name": "r²SCAN", "program": "dft", "known_error": "In our tests on 21 metals, its reflectance near 633 nm missed the measured one by 4 percentage points in the median, but by 19 to 28 in copper, TiN and AuAl₂, and in an earlier test by 38 in VN."}, "notes": ["The spectrum is that of independent particles, without local fields or spin–orbit coupling. The free electrons' damping isn't calculated, but taken as 0.1 eV. The transitions between bands are smeared by 0.1 eV, and their lifetimes, which would smooth peaks and dips, are left out.", "A reflectance is a flat surface's at normal incidence, and the colour is that of its mirror reflection in daylight. They and ε are means over polarisations. The film is free-standing and has that mean ε, and the sunlight is AM1.5G. The sphere is far smaller than the wavelength, and a value for a range is a mean over photon energy.", "r²SCAN puts the filled d bands of Cu too high, so any transitions from them begin too low, in a true metal by some tenths of an eV.", "The lowest plasmon is taken as the first energy at which ε₁ rises through zero with an ε₂ under 2, or under 5 if that zero is sharp. The strongest peak of energy loss can lie far higher. Over 8 eV ε₁ often grazes zero, so the plasmon can be many eV wide, and another zero could have counted. Its energy hasn't been tested against measurement."], "values": {"unscreened_plasma_energy_of_free_electrons_eV": 3.01, "least_unscreened_plasma_energy_over_polarisations_eV": 2.35, "polarisation_of_plasmon_and_onset": "across c", "lowest_plasmon_eV": 14.64, "interband_onset_eV": null, "reflectance_percent": {"450 nm": 57, "550 nm": 62, "633 nm": 61, "650 nm": 61}, "permittivity_at_633_nm": {"ε1": -1.6, "ε2": 30}, "interband_ε2": {"0.5 eV": 58, "0.75 eV": 47, "1 eV": 34, "1.25 eV": 36, "1.5 eV": 31, "2 eV": 29, "3 eV": 12, "5 eV": 6.5}, "plasmonic_quality_−ε1/ε2_at_633_nm": 0.05, "colour_CIELAB": {"L*": 83, "a*": -3, "b*": 4, "C*": 5}, "sunlight_absorbed_by_an_opaque_piece_percent": 40, "daylight_through_a_10_nm_film_percent": 16, "width_of_hyperbolic_range_eV": 0.0, "absorption_of_a_small_sphere_in_water_um2_per_um3": {"400 to 700 nm": 15, "700 to 1350 nm": 3.9}, "mean_interband_ε2_from_800_to_2500_nm": 40}, "structure": {"cell": {"a": 2.928, "c": 21.921}, "sites": [["Ti", "2g", 0, 0, 0.1644], ["Ti", "2g", 0, 0, 0.321], ["Ti", "2h", 0.5, 0.5, 0.0782], ["Ti", "2h", 0.5, 0.5, 0.4066], ["Cu", "1a", 0, 0, 0], ["Cu", "2h", 0.5, 0.5, 0.243], ["Ag", "1b", 0, 0, 0.5]], "relaxed_in": "r²SCAN", "starting_structure": "a guess, made by putting other elements into another crystal's structure, and relaxing or resizing it with learned potentials"}, "ground_state": {"method": "r²SCAN", "program": "dft", "energy_above_hull_meV_per_atom": 0, "magnetic_order": "none"}, "notes_on_the_results": {"notes": ["The free electrons' plasma energy is 3.01 eV (3.3 across c and 2.3 along c). The plasmon is given for light polarised across c, where the crystal conducts best. That polarisation's ε₁ first rises through zero at 0.47 eV, but with an ε₂ of 50 that is too damped to count as a plasmon. The lowest zero that is sharp, or has little loss, is the plasmon at 14.64 eV.", "Up to 8 eV, the mean ε₂ of the transitions between bands has local peaks of 14 at 3.7 eV and 7.9 at 5.9 eV. For light polarised across c, the ε₂ of the transitions between bands is already over 1 at 0.3 eV, the lowest energy that is looked at, so no onset is given. A clear window, in which it stays under 1 just above the plasmon, is looked for only where the plasmon lies under 5 eV.", "At 633 nm, depending on the polarisation, it reflects 62% across c and 58% along c, a contrast of 4 points.", "The absorption of a small sphere of it in water has no strong, clear peak between 0.5 and 5 eV, but rises to 81 μm² per μm³ by 5 eV. The sphere's plasmon needs ε₁ near −3.5 and a small ε₂.", "From 3.25 eV to 3.93 eV, ε₁ is negative for one polarisation and positive for another, and that is the widest of several such stretches. But to count as hyperbolic it has to be larger in size than ε₂ in both, and no such range is 0.05 eV wide. Within that stretch it comes nearest at 3.69 eV, where ε is −3.8 + 14i across c and 3.3 + 13i along c."]}, "run_times": {"this_property": ["r²SCAN single point with independent-particle optics (12 atoms, 324 k-points, 185 bands, k·p interpolation between the k-points): 2.8 min on 4 vCPUs (AMD EPYC)."]}}